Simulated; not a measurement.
{"formula": "Sc3AuGa5", "space_group": "P-62m", "property": "Mössbauer parameters", "of": {"nucleus": "197Au"}, "method": {"name": "r²SCAN", "program": "dft", "known_error": "Those of linear gold(I) were 11 to 38% too small, and those of square-planar gold(III) up to 1.9 mm/s off, most of all where the measured one is near zero."}, "notes": ["Spin–orbit coupling is left out, which can move the gradients at and beside Au. In our tests it moved some heavy elements' by next to nothing, and Bi's in Bi₂Se₃ by over half.", "The line was fitted to shifts from −1.47 to +2.45 mm/s, so one outside that range may be further off."], "values": {"sites": {"Au": {"isomer_shift_mm_per_s": null, "quadrupole_splitting_mm_per_s": -0.09, "Vzz_1e21_V_per_m2": -0.89, "asymmetry": 0, "Vzz_axis": "along c"}}}, "structure": {"cell": {"a": 6.688, "c": 4.119}, "sites": [["Sc", "3f", 0.4234, 0, 0], ["Au", "1a", 0, 0, 0], ["Ga", "2d", "1/3", "2/3", 0.5], ["Ga", "3g", 0.7459, 0, 0.5]], "relaxed_in": "r²SCAN", "starting_structure": "a guess, made by putting other elements into another crystal's structure, and relaxing or resizing it with learned potentials"}, "ground_state": {"method": "r²SCAN", "program": "dft", "energy_above_hull_meV_per_atom": 7, "magnetic_order": "none"}, "notes_on_the_results": {"notes": ["The parameters are for atoms at rest. Velocities are for the γ ray of 77.3 keV. The splitting has the sign of eQVzz, for the ground level's tabulated quadrupole moment Q of +547 mb (Stone, IAEA, INDC(NDS)-0833, 2021).", "At Au the isomer shift comes out as +4.14 mm/s.", "By Löwdin's projections in the DFT code, Au's d orbitals hold 9.49 electrons, and dxy + dx²−y² − (dxz + dyz)/2 − dz² is +0.05, with z along the axis of Vzz. These counts move charge from anions to cations, so they compare only between sites with like neighbours, and to about 0.03 electron. A positive imbalance makes Vzz more positive, but uneven p orbitals, which aren't counted, often outweigh it.", "The isomer shift is against a source in Pt, from the density at the nucleus by a straight line that is fitted to the measured shifts of 12 sites. It misses those by nearly a fifth of their range, so the shift isn't given as a value."]}, "run_times": {"this_property": ["r²SCAN single point with electric field gradients (9 atoms, 2,880 k-points): 2.2 min on 4 vCPUs (Intel Xeon).", "r²SCAN single point with electric field gradients on a coarser k-mesh as a check (9 atoms, 1,600 k-points): 51 s on 4 vCPUs (Intel Xeon).", "r²SCAN single point (9 atoms, 768 k-points): 33 s on 4 vCPUs (AMD EPYC).", "Together these used 14 vCPU-minutes."]}}